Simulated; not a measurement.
{"formula": "MgCoZn2", "space_group": "I4/mmm", "property": "Bader charges", "method": {"name": "r²SCAN, with Bader's analysis of the density", "program": "our DFT code", "known_error": "In our tests on over 100 crystals, our DFT code's and VASP's mean charges of an element differed by 0.01 e in the median, and by about 0.3 e at most, in perchlorates, where our DFT code's match a calculation with all the electrons."}, "notes": ["A Bader charge is not an oxidation state: in a salt it's usually smaller, and in an alloy it also counts how the atoms share the space.", "Our own script averages the atoms' charges, and gives any maximum of the density on a bond between two like atoms of a non-metal or metalloid to those atoms.", "Electrons between the atoms, as in an electride, count as an atom's unless the density has a maximum there.", "The remaining notes are on the crystal's structure and ground state.", "r²SCAN puts the magnetic metals Cr, Fe and Co too low in energy beside many of their compounds, so one that has been made can seem unstable, most of all where that element is among its competing phases.", "r²SCAN can give a metal moments that are too large, or that the real one lacks, and can choose the wrong order."], "values": {"mean_charges_e": {"Mg": 1.58, "Co": -0.73, "Zn": -0.42}, "mean_basin_volumes_Å3": {"Mg": 5.3, "Co": 17.2, "Zn": 16.2}}, "structure": {"cell": {"a": 3.721, "c": 7.95}, "sites": [["Mg", "2a", 0, 0, 0], ["Co", "2b", 0, 0, 0.5], ["Zn", "4d", 0, 0.5, 0.25]], "relaxed_in": "r²SCAN", "starting_structure": "a calculated one from the Alexandria database"}, "ground_state": {"method": "r²SCAN", "program": "our DFT code", "energy_above_hull_meV_per_atom": 107, "magnetic_order": "ferromagnetic"}, "run_times": {"this_property": ["Our DFT code, r²SCAN single point with Bader charges (4 atoms, 4,800 k-points, spin-polarised): 2.4 min on 4 vCPUs (Intel Xeon)."]}}